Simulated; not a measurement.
{"formula": "PdAu5Zn6", "space_group": "Immm", "property": "orbital make-up of the electronic states", "method": {"name": "r²SCAN, with Löwdin's projections of the states", "program": "our DFT code", "known_error": "In our tests on 61 crystals, our DFT code and VASP agreed within 0.05 eV on a centre and 1 point on a share nine times in ten, but another choice of orbitals often changes a share by 10 to 60% of itself, and typically moves a centre by 0.1 eV, or by 0.3 for an early metal's d and 0.7 for a metal's p."}, "notes": ["Our DFT code projects the states on free atoms' orbitals, made orthogonal by Löwdin's method, and our own script averages over energy, so counts and shares are approximate.", "A shell's centre is the mean energy of the middle 80% of its filled states, over all its element's atoms, and its marks are the means around their 10% and 90% points. Its count includes its share of the bonds, so a formally empty shell has one too.", "In our tests against measurement (in arXiv:1505.05245 and arXiv:2007.11150), r²SCAN put the d states of Zn and Cd 1.6 to 3.2 eV too high.", "Energies are from the Fermi level, and states are counted down to −12 eV, or −17 for Zn 3d. A shell may have gaps between its marks, so its centre is a mean and needn't be a level. Weight in a distant band can pull a mark far out, and the centre too.", "Densities of states are of both spins, and are converged to about 5%, except beside narrow peaks and in dips. Those at the Fermi level are averaged over about 0.1 eV, so beside a steep edge they take in its tail.", "These states are calculated without spin–orbit coupling, which would split Au 5d."], "caution": "Some of these results are doubtful; see the notes after them.", "structure": {"cell": {"a": 4.429, "b": 6.229, "c": 13.331}, "sites": [["Pd", "2a", 0, 0, 0], ["Au", "2d", 0.5, 0, 0.5], ["Au", "4i", 0, 0, 0.3315], ["Au", "4j", 0.5, 0, 0.1663], ["Zn", "4h", 0, 0.2569, 0.5], ["Zn", "8l", 0, 0.2466, 0.1629]], "relaxed_in": "r²SCAN", "starting_structure": "a calculated one from the Alexandria database"}, "values": {"filled_shells": {"Pd 4d": {"electrons_per_atom": 9.6, "centre_eV": -3.13, "lower_mark_eV": -5.5, "upper_mark_eV": -1.9}, "Au 5d": {"electrons_per_atom": 9.8, "centre_eV": -5.14, "lower_mark_eV": -7.2, "upper_mark_eV": -3.6}, "Zn 3d": {"electrons_per_atom": 10.0, "centre_eV": -7.82, "lower_mark_eV": -8.2, "upper_mark_eV": -6.7}}, "states_at_the_fermi_level_per_eV_per_atom": 0.24, "mean_states_per_eV_per_atom_in_ranges_from_the_fermi_level": {"−1.5 to 0 eV": 0.29, "−0.3 to 0 eV": 0.27, "0 to 0.3 eV": 0.23, "0 to 1.5 eV": 0.21}, "shares_at_the_fermi_level_percent": {"Au 5d": 10, "Pd 4d": 6, "Zn 3d": 1, "the rest": 83}, "states_at_the_fermi_level_per_eV_per_atom_of_its_element": {"Pd 4d": 0.17, "Au 5d": 0.057, "Zn 3d": 0.005}}, "ground_state": {"method": "r²SCAN", "program": "our DFT code", "energy_above_hull_meV_per_atom": 8, "magnetic_order": "none"}, "notes_on_the_results": {"notes": ["Within 1.5 eV of the Fermi level the density of states, per eV and atom and averaged over about 0.1 eV, is highest (0.36) at the lower end of that range. Within 1.5 eV of the Fermi level it is lowest (0.19) at +1.30 eV.", "The rest of the states lies in shells that aren't named, such as most elements' outer s, or in no orbital, as between the atoms. At the Fermi level it is so large that the named shells are a poor description. Most metals' empty p shells aren't projected on, so their neighbours' counts and shares take in part of that weight."]}, "run_times": {"this_property": ["Our DFT code, r²SCAN single point with density of states (12 atoms, 9×9×9 k-mesh, 16×16×16 k-mesh for the density of states): 69 s on 16 vCPUs (AMD EPYC)."]}}